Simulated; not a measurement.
{"formula": "ScHfAu2", "space_group": "P4/mmm", "property": "Mössbauer parameters", "of": {"nucleus": "197Au"}, "method": {"name": "r²SCAN", "program": "dft", "known_error": "Those of linear gold(I) were 11 to 38% too small, and those of square-planar gold(III) up to 1.9 mm/s off, most of all where the measured one is near zero."}, "notes": ["Spin–orbit coupling is left out, which can move the gradients at and beside Hf and Au. In our tests it moved some heavy elements' by next to nothing, and Bi's in Bi₂Se₃ by over half.", "Where the asymmetry is near 1, the signs and Vzz's axis say little.", "The line was fitted to shifts from −1.47 to +2.45 mm/s, so one outside that range may be further off."], "values": {"sites": {"Au": {"isomer_shift_mm_per_s": null, "quadrupole_splitting_mm_per_s": 0.93, "Vzz_1e21_V_per_m2": 7.61, "asymmetry": 0.97}}}, "structure": {"cell": {"a": 4.819, "c": 3.34}, "sites": [["Sc", "1a", 0, 0, 0], ["Hf", "1c", 0.5, 0.5, 0], ["Au", "2e", 0, 0.5, 0.5]], "relaxed_in": "r²SCAN", "starting_structure": "a calculated one from the Alexandria database"}, "ground_state": {"method": "r²SCAN", "program": "dft", "energy_above_hull_meV_per_atom": 83, "magnetic_order": "none"}, "notes_on_the_results": {"notes": ["The parameters are for atoms at rest. Velocities are for the γ ray of 77.3 keV. The splitting has the sign of eQVzz, for the ground level's tabulated quadrupole moment Q of +547 mb (Stone, IAEA, INDC(NDS)-0833, 2021).", "At Au the isomer shift comes out as +5.57 mm/s.", "At Au the asymmetry is so near 1 that the quadrupole splitting and Vzz have no sign.", "By Löwdin's projections in the DFT code, Au's d orbitals hold 9.54 electrons, and dxy + dx²−y² − (dxz + dyz)/2 − dz² is +0.03, with z along the axis of Vzz. These counts move charge from anions to cations, so they compare only between sites with like neighbours, and to about 0.03 electron. A positive imbalance makes Vzz more positive, but uneven p orbitals, which aren't counted, often outweigh it.", "The isomer shift is against a source in Pt, from the density at the nucleus by a straight line that is fitted to the measured shifts of 12 sites. It misses those by nearly a fifth of their range, so the shift isn't given as a value."]}, "run_times": {"this_property": ["r²SCAN single point with electric field gradients (4 atoms, 12,716 k-points): 1.9 min on 4 vCPUs (Intel Xeon).", "r²SCAN single point with electric field gradients on a coarser k-mesh as a check (4 atoms, 4,896 k-points): 68 s on 4 vCPUs (Intel Xeon).", "r²SCAN single point (4 atoms, 2,600 k-points): 26 s on 4 vCPUs (AMD EPYC).", "Together these used 14 vCPU-minutes."]}}